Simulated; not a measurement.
{"formula": "TiAg", "space_group": "P4/nmm", "property": "relaxed structure and ground state", "method": {"name": "optB88-vdW", "program": "VASP 6.6.1", "in_general": "The crystal is relaxed with density functional theory in VASP, a plane-wave PAW code, using optB88-vdW, a nonlocal van der Waals functional, with spin. DFT starts from a learned potential's guess (PET-MAD or PET-OMat) where that lies near the starting structure, and from the starting structure too where the guess goes far. A few collinear magnetic orders are tried wherever a moment survives, and the relaxation keeps the starting symmetry unless such an order lowers it. All this is at 0 K, for perfectly ordered crystals, without zero-point energy, spin–orbit coupling or a Hubbard U. VASP gives the energies, forces and stresses, and our own optimiser moves the atoms and the cell, with the stress corrected for the finite cutoff."}, "structure": {"origin_choice": 2, "cell": {"a": 2.909, "c": 8.16}, "sites": [["Ti", "2c", 0.25, 0.25, 0.1147], ["Ag", "2c", 0.25, 0.25, 0.6297]], "relaxed_in": "optB88-vdW", "starting_structure": "a calculated one from the Materials Project", "before_relaxation": {"space_group": "P4/nmm", "origin_choice": 2, "cell": {"a": 2.904, "c": 8.133}, "sites": [["Ti", "2c", 0.25, 0.25, 0.1165], ["Ag", "2c", 0.25, 0.25, 0.6267]]}}, "values": {"volume_Å3_per_atom": 17.26, "density_g_per_cm3": 7.49, "formation_energy_eV_per_atom": -0.082, "band_gap_eV": 0.0, "magnetic_order": "none"}, "notes_on_the_results": {"notes": ["Relaxed TiAg: space group P4/nmm, 4 atoms in the primitive cell, 17.26 Å³ per atom, 7.49 g/cm³", "Neighbours: Ti has 8 Ti (4 at 2.78 and 4 at 2.91 Å) and 4 Ag at 2.93 Å [cuboctahedron]. Ag has 8 Ag (4 at 2.91 and 4 at 2.95 Å) and 4 Ti at 2.93 Å [cuboctahedron].", "Formation energy: −0.082 eV per atom, from hcp Ti (space group P6_3/mmc) and fcc Ag (space group Fm-3m).", "Magnetism: no moments. No lower state came from starting with parallel spins.", "Band gap (optB88-vdW): none, so it is a metal. The density of states at the Fermi level, averaged over about 0.1 eV, is 0.43 per eV per atom."]}, "run_times": {"this_calculation": ["VASP, optB88-vdW single point, 3 runs (4 atoms, light settings): from 25 s (72 k-points, spin-polarised) to 44 s (324 k-points, spin-polarised) on 16 vCPUs (AMD EPYC), summing to 1.7 min.", "The learned potential PET-OMat, finite-difference Hessian to precondition DFT's relaxation, 2 runs (4 atoms): 9 to 10 s each on 4 vCPUs (AMD EPYC).", "VASP, optB88-vdW relaxation, 2 runs (4 atoms, 5 steps): 3.2 min (294 k-points) and 6.8 min (1,568 k-points) on 16 vCPUs (AMD EPYC).", "VASP, optB88-vdW single point with band energies (4 atoms, 600 k-points, bands at 164 k-points): 66 s on 16 vCPUs (Intel Xeon).", "Together these used 3.4 vCPU-hours."]}}